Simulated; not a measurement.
{"formula": "CaAg2Se2", "space_group": "P-3m1", "property": "lattice thermal conductivity", "of": {"temperature_K": 300}, "method": {"name": "the phonons' Boltzmann equation with three-phonon, four-phonon and isotope scattering, and wave-like tunnelling between branches, on forces from r²SCAN", "program": "The DFT code, phono3py 4.13 and FourPhonon 1.3, with our own scripts for the force constants", "known_error": "In our tests near 300 K, some in PBEsol, crystals that were too anharmonic for this method or had imaginary modes came out at 0.3 to 4 times the measured value."}, "notes": ["The crystal is taken as perfectly ordered, and any mixing of its elements on one kind of site, as in a solid solution, would usually lower the conductivity, and greatly if their masses differ widely.", "Wavevectors q are in the reciprocal axes of the conventional cell.", "The remaining notes are on the crystal's structure and ground state.", "r²SCAN puts Cu's and Ag's filled d levels too high, so such a compound's gap is typically 0.6 to 1.1 eV too narrow, and can close."], "caution": "Some of these results are doubtful; see the notes after them.", "structure": {"cell": {"a": 4.332, "c": 7.12}, "sites": [["Ag", "2d", "1/3", "2/3", 0.3885], ["Ca", "1a", 0, 0, 0], ["Se", "2d", "1/3", "2/3", 0.7746]], "relaxed_in": "r²SCAN", "starting_structure": "a calculated one, made by putting other elements into a structure from the Materials Project or the Crystallography Open Database and relaxing it with the learned potential PET-OMat"}, "values": {"conductivity_W_per_m_K": null}, "ground_state": {"method": "r²SCAN", "program": "dft", "energy_above_hull_meV_per_atom": 14, "magnetic_order": "none"}, "notes_on_the_results": {"notes": ["The conductivity isn't settled, since at 300 K the calculated widths of its phonons are on average 11.9% of their frequencies, and we trust this perturbation theory only up to 8%. The fitted force constants give no imaginary phonon.", "The solution itself came to 0.74 W/(m K), as a mean over directions. That and the figures below may be far off, and count as no values. In our tests, crystals that were too anharmonic mostly came out at 0.4 to 0.9 times their measured conductivities, but CuI at 4 times. The force constants were fitted to the forces in 114 randomly displaced supercells, with Born charges found by perturbation theory with r²SCAN.", "By direction, the solution came to 0.77 W/(m K) in the plane of a and b, and 0.69 along c.", "The heat capacity is 1.74 MJ/(m³ K). In displacements as large as classical thermal motion's, the cubic forces are 29% of the harmonic ones. The strongest bonds set that figure, which says little of a loosely held atom. Over all the modes, most of which carry little heat, the phonons' widths are on average 11.9% of their frequencies. Four-phonon collisions make 20% of the scattering of those that carry the heat.", "Half of the heat is carried by phonons below 32 cm⁻¹, and nine tenths below 157, in a spectrum that reaches 234. Half is carried by free paths of over 11 nm, in modes that hold 0.58% of the heat capacity. Half is carried by phonons that are faster than 1.9 km/s, and half by those that live longer than 4.9 ps. These medians follow whichever modes still carry the heat, so more scattering can raise them.", "By frequency, in steps of 20 cm⁻¹ from zero, the shares of the heat are 31, 31, 10, 2, 1, 5, 7, 2, 3 and 4%, with 2% above 200. By branch, counted from the lowest at each wavevector, the first 6 carry 23, 20, 28, 2, 1 and 1%, and the other 9 together 25%.", "These are the 8 modes with the largest shares of the heat on this mesh of 2,601 wavevectors, each with its number of equivalent wavevectors, its frequency, speed and lifetime, and their joint share: branch 3 at q = (1/17, 0, 0), ×6, 20 cm⁻¹, 3.7 km/s, 23 ps, 8.2%; branch 1 at q = (1/17, 0, 0), ×6, 10 cm⁻¹, 1.9 km/s, 40 ps, 4.0%; branch 3 at q = (0, 0, 1/9), ×2, 20 cm⁻¹, 3.7 km/s, 27 ps, 3.6%; branch 1 at q = (0, 1/17, 1/9), ×6, 15 cm⁻¹, 2.0 km/s, 37 ps, 3.3%; branch 2 at q = (1/17, 0, 1/9), ×6, 15 cm⁻¹, 1.9 km/s, 37 ps, 3.2%; branch 3 at q = (0, 1/17, 1/9), ×6, 27 cm⁻¹, 3.5 km/s, 10.0 ps, 2.8%; branch 3 at q = (1/17, 0, 1/9), ×6, 29 cm⁻¹, 3.6 km/s, 6.6 ps, 2.0%; branch 1 at q = (1/17, 0, 1/9), ×6, 13 cm⁻¹, 1.6 km/s, 32 ps, 2.0%. The modes nearest Γ also stand for the longer waves that the mesh misses, so their shares, and those of the lowest frequencies, depend on the mesh. The four-phonon rates are sampled at random, so the lifetime and share of a mode that is scattered mostly that way can be far off.", "It would be 23% higher without four-phonon scattering, the same with one isotope of each element, and the same by relaxation times, which treat every collision as resisting the flow. Tunnelling between modes gives 25% of it, or 0.18 W/(m K), which is left out of the shares of the heat above. Our own correction for the longest sound waves, which phono3py's mesh samples poorly, gives 10% of the conductivity. In grains of 100 nm, whose walls scatter every phonon, it is 0.64 W/(m K), or 86% as much. That includes 0.18 W/(m K) of tunnelling, which was calculated again with the walls' scattering added to the modes' widths. Of the heat in those grains, tunnelling aside, half is carried below 38 cm⁻¹ and nine tenths below 175, and the lowest three branches carry 64%. With tunnelling, the conductivity within such a grain is 0.66 W/(m K) along a, 0.66 along b and 0.58 along c. Tunnelling isn't calculated again for the mean values without four-phonon scattering and with one isotope of each element, but is held at 0.18 W/(m K).", "By the fitted force constants, the lowest optical mode at Γ is 67 cm⁻¹, moving the atoms mostly perpendicular to c, with 79% of its kinetic energy on Ag and 21% on Se; and the lowest mode of the waves that double the cell, at L, is 34 cm⁻¹, moving the atoms mostly perpendicular to c, with 83% of its kinetic energy on Ag and 15% on Se. Under 40 cm⁻¹ the fit can be off by tens of cm⁻¹, and can hide a weak instability. A mode can be low because its atoms are heavy, so these shares needn't show which atom is held most loosely.", "At 300 K its phonons are strongly damped. Heat then also shifts their frequencies, which is left out, and can change the value by a third or more.", "A separate calculation of its harmonic spectrum, by frozen waves, found no imaginary mode at its own wavevectors."]}, "run_times": {"this_property": ["Drawing of randomly displaced supercells: 1 s on 4 vCPUs (AMD EPYC).", "r²SCAN single point, 106 runs: from 12 s (20 atoms, 2×2×2 k-mesh) to 41 s (30 atoms, 12 k-points) on 4 vCPUs (AMD EPYC), summing to 44 min.", "r²SCAN single point, 12 runs (30 atoms): from 12 s (16 k-points) to 27 s (3×3×3 k-mesh) on 16 vCPUs (AMD EPYC), summing to 3.3 min.", "r²SCAN DFPT permittivity and Born charges with their ground state (5 atoms, 240 k-points, 756-point k-mesh for the density and further k-points of its own for the field's response): 28 s on 16 vCPUs (AMD EPYC).", "phono3py and FourPhonon, phonon Boltzmann transport with three-phonon scattering and randomly sampled four-phonon processes, after a fit of force constants to given forces (5 atoms, 2,601 three-phonon q-points): 3.1 min on 16 vCPUs (AMD EPYC).", "Together these used 4.8 vCPU-hours."]}}